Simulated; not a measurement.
{"material": "amorphous SiO₂/largely crystalline HfO₂ with an oxide layer of 75% Dy and 25% Sm", "family": "dipole layers between amorphous silica and largely crystalline hafnia", "design": {"dopant": "Dy", "codopant": "Sm", "share": 25}, "added_cations_1e14_per_cm2": {"Dy": 5.44, "Sm": 1.81}, "method": "Learned potentials made this structure. NEP89 quenched the two films, and PET-MAD relaxed them, and then, with every mass set to 25 u, melted the middle of the stack at 5000 K, held it at 3200 K for 4.5 ps, cooled it to 1400 K in 9 ps and then to 100 K, and relaxed it. r²SCAN in our DFT code at 500 eV (PAW, Γ point, dipole correction) then relaxed it for up to 12 steps, towards 0.12 eV/Å. Atoms tagged 0 stayed where the potentials put them, and those tagged 2 moved as one body. The undoped stacks' and crystalline oxides' values were calculated beforehand in our DFT code, with the same PAW files. A threshold shift is the vacuum step of a blank, which is the same stack with a layer of HfO₂, less this stack's. The learned potential is poor for open 4f shells, so it melted Y in place of Dy, and only the DFT relaxation tells the two apart. There Dy is trivalent, with its 4f electrons held in the core, so their levels are left out of the gap. The learned potential is poor for open 4f shells, so it melted Y in place of Sm, and only the DFT relaxation tells the two apart. There Sm is trivalent, with its 4f electrons held in the core, so their levels are left out of the gap.", "check_against_measurements": "This method missed its check: for six elements, differences between mean shifts were 0.32 V off, where 0.25 was allowed and predicting no change gives 0.44. That supports a large change's direction, and not its size. The other quantities are unchecked. Measured with Dy alone, in other stacks: about −0.25 V from a 1 nm cap, of which an unknown share reached the interface (Van Elshocht et al., Journal of Vacuum Science and Technology B 27, 209, 2009). No measured shift was compared for Sm.", "limits": "There is no silicon channel, gate metal or fixed charge, and the layer was put at the interface by hand. The potentials have no explicit long-range electrostatics. PET-MAD's energies favour large dipoles more than r²SCAN's do, so it probably exaggerates differences between layers. The slab's free faces can set its gap. The melt's height is fixed by an assumed volume for each oxide, which the added thickness mostly repeats.", "note": "This is one small glass. Its step scatters from glass to glass by 0.6 to 1.2 V, depending on the layer, so only the mean of many is a prediction. A state's shares are as our DFT code divides it among the atoms, and another division would give other shares.", "caution": "Some of these results are doubtful; see the notes after them.", "zero_of_the_shifts": "The blank only adds HfO₂ to HfO₂, which should shift nothing, yet its vacuum step lies 0.26 ± 0.05 V from that of the stack with no layer, for an unknown cause. So the zero of these shifts is unsure by about that much, and those from the blank were mostly more negative than the measured ones.", "threshold_shift_of_all_cells_V": {"mean": -0.396, "standard_error": 0.062, "cells": 128, "mean_from_the_stack_with_no_layer": -0.131}, "r2SCAN": {"vacuum_step_hafnia_less_silica_eV": -1.279, "slab_gap_eV": 4.581, "highest_filled_state_shares": {"O": 0.95, "Si": 0.0, "Hf": 0.04, "Dy": 0.0, "Sm": 0.0}, "lowest_empty_state_shares": {"O": 0.4, "Si": 0.0, "Hf": 0.6, "Dy": 0.0, "Sm": 0.0}, "threshold_shift_V": -0.149, "largest_force_left_eV_per_angstrom": 0.116, "dopants": {"Dy": {"effective_coordination_number": 5.32, "oxygen_bond_angstrom": 2.258, "share_of_its_oxygens_on_Si": 0.44, "share_of_its_oxygens_on_Hf": 0.6}, "Sm": {"effective_coordination_number": 5.15, "oxygen_bond_angstrom": 2.294, "share_of_its_oxygens_on_Si": 0.55, "share_of_its_oxygens_on_Hf": 0.45}}, "Si_O_Si_bridges": 41, "oxygens_on_one_Si": 14, "O_O_bonds": 0}, "structure_from_the_learned_potentials": {"cell_angstrom": [10.5, 10.5, 29.0], "elements": "O Si Si Si O O O Si O O O Si Si O Si O Si Si Si O Si O O Si O O O Si Si O O O O O Si O O Si O O Si O O O O Si O O Si O O O O Si O Si O O O Si Si O O Si O O O O O O O O O O O O O O O Hf O O O Hf O O O Hf O O Hf O Hf O O O O Hf O O O Hf O O Hf O O Hf Hf Hf O O O Hf O Hf O O O O O Hf Hf Hf Hf O O O Hf Hf O O Hf O O O Hf Hf Hf O Hf O O O Dy O O O O O O Sm O O O O Dy Dy Sm Dy O Dy Dy O", "tags": "00111100000110111001000110100110001110100111110011010100111110001101111012212111111212121221211121122221122121122121221212122111122212221121222111111111111111111111", "positions_angstrom": [[3.377, 3.662, 5.783], [4.443, 4.417, 6.767], [7.046, 6.422, 8.957], [7.136, 2.506, 12.391], [7.598, 8.492, 13.784], [1.488, 5.424, 11.492], [4.053, 10.207, 8.232], [3.452, 9.07, 7.229], [10.32, 10.194, 5.597], [0.429, 7.787, 6.88], [9.6, 4.135, 7.095], [3.678, 8.952, 12.056], [4.715, 10.416, 9.673], [0.727, 4.237, 5.139], [7.574, 5.024, 14.14], [4.825, 9.259, 13.259], [9.565, 7.2, 10.574], [1.226, 7.245, 8.228], [0.24, 4.218, 8.213], [3.583, 4.981, 13.038], [5.361, 7.169, 6.712], [0.87, 9.965, 8.052], [9.397, 2.346, 5.106], [10.098, 10.12, 15.21], [0.647, 1.05, 10.069], [4.699, 8.564, 6.325], [0.086, 3.469, 12.41], [9.644, 3.925, 5.508], [10.428, 0.563, 8.727], [2.411, 9.85, 12.298], [8.885, 0.165, 9.279], [4.219, 6.012, 6.644], [7.773, 5.666, 7.739], [6.551, 6.678, 5.719], [4.22, 2.172, 11.562], [6.201, 5.257, 9.717], [0.025, 3.737, 9.733], [0.819, 9.331, 6.552], [4.713, 3.479, 10.797], [2.749, 7.837, 8.067], [1.814, 3.294, 5.986], [8.103, 7.3, 9.815], [5.571, 1.834, 12.47], [7.753, 1.569, 13.567], [8.82, 6.134, 13.798], [3.026, 5.804, 11.753], [6.019, 4.172, 6.374], [0.948, 5.666, 8.325], [7.652, 0.58, 10.226], [6.236, 0.409, 9.424], [9.992, 1.498, 7.473], [9.577, 7.993, 12.018], [1.41, 1.772, 5.576], [4.706, 4.623, 9.687], [2.364, 9.515, 6.101], [7.235, 5.285, 6.229], [3.338, 7.342, 12.3], [3.89, 1.077, 10.443], [0.324, 7.672, 9.618], [0.169, 4.498, 11.167], [9.016, 7.78, 13.544], [4.112, 3.984, 8.292], [5.928, 7.349, 8.239], [10.37, 1.303, 5.892], [7.498, 10.125, 11.506], [2.981, 2.29, 12.57], [1.483, 3.366, 7.584], [7.709, 2.126, 10.904], [4.509, 9.119, 10.656], [9.534, 5.64, 11.04], [3.712, 5.747, 10.292], [8.346, 4.826, 5.113], [7.221, 9.322, 18.773], [3.405, 5.288, 22.077], [10.404, 0.038, 22.073], [8.636, 1.419, 20.105], [6.904, 7.816, 21.886], [5.199, 3.686, 19.243], [7.17, 4.086, 12.815], [6.691, 7.62, 19.726], [5.104, 6.429, 20.244], [9.885, 9.574, 19.406], [3.13, 1.062, 15.413], [10.405, 3.814, 23.462], [1.617, 1.872, 20.183], [8.653, 2.521, 23.834], [6.91, 1.292, 18.056], [1.654, 1.151, 22.356], [7.536, 3.819, 17.785], [5.154, 7.773, 23.842], [3.405, 3.813, 23.459], [8.812, 0.091, 16.156], [5.156, 1.15, 22.356], [3.659, 5.021, 15.863], [1.635, 6.53, 20.343], [5.327, 1.314, 20.237], [3.403, 2.562, 21.873], [5.351, 10.375, 18.582], [0.176, 4.327, 18.408], [1.658, 4.961, 23.893], [3.404, 0.035, 22.07], [8.654, 6.406, 22.373], [1.654, 2.52, 23.827], [8.433, 3.996, 15.086], [1.884, 4.817, 17.175], [8.655, 10.217, 23.89], [10.405, 5.29, 22.081], [8.778, 5.38, 18.542], [10.404, 9.07, 23.469], [8.76, 0.171, 18.325], [5.502, 3.112, 15.822], [5.154, 2.52, 23.828], [10.397, 2.566, 21.875], [4.172, 9.933, 15.269], [5.155, 4.96, 23.892], [0.113, 7.821, 19.711], [10.396, 7.817, 21.887], [8.652, 7.774, 23.848], [10.149, 6.914, 17.991], [6.903, 2.564, 21.874], [8.627, 4.014, 20.053], [8.654, 1.154, 22.359], [6.98, 2.765, 19.605], [5.157, 6.402, 22.37], [6.906, 3.813, 23.461], [10.211, 1.635, 18.041], [1.847, 8.569, 18.779], [3.544, 0.852, 18.437], [3.321, 7.432, 19.639], [3.405, 9.069, 23.465], [6.906, 5.289, 22.078], [1.656, 10.216, 23.887], [10.317, 2.743, 19.718], [5.153, 10.216, 23.888], [1.652, 7.774, 23.84], [8.656, 4.962, 23.894], [6.743, 10.18, 13.322], [3.588, 2.41, 19.7], [6.905, 9.068, 23.468], [2.773, 3.285, 18.085], [1.655, 6.403, 22.37], [6.905, 0.036, 22.073], [3.402, 7.814, 21.885], [8.654, 6.76, 20.17], [1.389, 7.894, 16.636], [3.026, 6.312, 17.969], [6.318, 5.775, 14.786], [0.811, 9.988, 16.304], [6.972, 6.367, 18.16], [1.489, 3.251, 15.705], [4.76, 9.378, 17.01], [1.09, 1.064, 12.153], [5.99, 0.324, 15.071], [4.883, 8.834, 19.728], [0.92, 5.886, 15.715], [10.438, 0.582, 13.985], [3.644, 3.113, 14.682], [5.488, 4.76, 17.307], [1.778, 1.368, 17.141], [7.318, 2.055, 15.873], [9.996, 8.496, 14.673], [0.027, 4.338, 14.495], [4.261, 6.536, 14.441], [3.102, 8.186, 15.234]]}, "structure_after_r2SCAN": {"cell_angstrom": [10.5, 10.5, 29.0], "elements": "O Si Si Si O O O Si O O O Si Si O Si O Si Si Si O Si O O Si O O O Si Si O O O O O Si O O Si O O Si O O O O Si O O Si O O O O Si O Si O O O Si Si O O Si O O O O O O O O O O O O O O O Hf O O O Hf O O O Hf O O Hf O Hf O O O O Hf O O O Hf O O Hf O O Hf Hf Hf O O O Hf O Hf O O O O O Hf Hf Hf Hf O O O Hf Hf O O Hf O O O Hf Hf Hf O Hf O O O Dy O O O O O O Sm O O O O Dy Dy Sm Dy O Dy Dy O", "tags": "00111100000110111001000110100110001110100111110011010100111110001101111012212111111212121221211121122221122121122121221212122111122212221121222111111111111111111111", "positions_angstrom": [[3.377, 3.662, 5.783], [4.443, 4.417, 6.767], [7.046, 6.428, 8.953], [7.208, 2.38, 12.351], [7.698, 8.32, 13.776], [1.44, 5.398, 11.54], [4.053, 10.207, 8.232], [3.452, 9.07, 7.229], [10.32, 10.194, 5.597], [0.429, 7.787, 6.88], [9.6, 4.135, 7.095], [3.804, 8.814, 11.988], [4.779, 10.33, 9.644], [0.727, 4.237, 5.139], [7.653, 4.878, 14.083], [4.988, 9.071, 13.153], [9.574, 7.162, 10.529], [1.226, 7.245, 8.228], [0.24, 4.218, 8.213], [3.608, 4.868, 12.975], [5.361, 7.169, 6.712], [0.87, 9.965, 8.052], [9.397, 2.346, 5.106], [10.119, 9.866, 15.113], [0.68, 1.068, 10.029], [4.699, 8.564, 6.325], [0.054, 3.385, 12.329], [9.644, 3.925, 5.508], [10.428, 0.563, 8.727], [2.58, 9.745, 12.313], [8.931, 0.078, 9.266], [4.219, 6.012, 6.644], [7.773, 5.666, 7.739], [6.551, 6.678, 5.719], [4.323, 2.109, 11.515], [6.195, 5.285, 9.732], [0.033, 3.689, 9.707], [0.819, 9.331, 6.552], [4.857, 3.388, 10.733], [2.749, 7.837, 8.067], [1.814, 3.294, 5.986], [8.108, 7.311, 9.797], [5.637, 1.762, 12.458], [7.844, 1.444, 13.512], [8.899, 5.964, 13.703], [3.008, 5.708, 11.732], [6.019, 4.172, 6.374], [0.948, 5.666, 8.325], [7.684, 0.471, 10.198], [6.295, 0.298, 9.363], [9.992, 1.498, 7.473], [9.644, 7.905, 11.988], [1.41, 1.772, 5.576], [4.738, 4.574, 9.682], [2.364, 9.515, 6.101], [7.235, 5.285, 6.229], [3.41, 7.229, 12.228], [3.979, 0.979, 10.446], [0.333, 7.674, 9.605], [0.15, 4.456, 11.13], [9.095, 7.597, 13.494], [4.112, 3.984, 8.292], [5.928, 7.349, 8.239], [10.37, 1.303, 5.892], [7.521, 10.005, 11.468], [3.06, 2.267, 12.482], [1.483, 3.366, 7.584], [7.756, 2.007, 10.859], [4.575, 8.993, 10.562], [9.514, 5.587, 10.935], [3.646, 5.604, 10.26], [8.346, 4.826, 5.113], [7.264, 9.014, 18.521], [3.472, 4.951, 21.826], [10.47, -0.3, 21.823], [8.692, 1.087, 19.909], [6.97, 7.478, 21.636], [5.31, 3.427, 19.155], [7.272, 3.958, 12.752], [6.752, 7.326, 19.491], [5.16, 6.139, 19.975], [9.932, 9.255, 19.146], [3.141, 0.885, 15.197], [10.471, 3.477, 23.212], [1.679, 1.619, 19.807], [8.72, 2.183, 23.583], [6.955, 1.007, 17.863], [1.721, 0.814, 22.105], [7.559, 3.528, 17.614], [5.22, 7.436, 23.591], [3.472, 3.475, 23.208], [8.773, -0.221, 15.965], [5.223, 0.812, 22.106], [3.738, 4.85, 15.724], [1.715, 6.216, 20.092], [5.392, 1.001, 20.01], [3.47, 2.224, 21.622], [5.417, 10.083, 18.331], [0.254, 4.014, 18.187], [1.725, 4.623, 23.642], [3.471, -0.303, 21.82], [8.721, 6.069, 22.123], [1.72, 2.183, 23.576], [8.52, 3.871, 15.042], [1.952, 4.65, 17.023], [8.721, 9.88, 23.639], [10.472, 4.953, 21.83], [8.834, 5.08, 18.315], [10.47, 8.732, 23.218], [8.783, -0.141, 18.105], [5.564, 2.938, 15.71], [5.221, 2.182, 23.578], [10.464, 2.228, 21.624], [4.2, 9.77, 15.07], [5.222, 4.622, 23.641], [0.179, 7.515, 19.49], [10.462, 7.48, 21.637], [8.718, 7.437, 23.598], [10.255, 6.581, 17.777], [6.97, 2.226, 21.623], [8.694, 3.724, 19.842], [8.72, 0.816, 22.108], [7.046, 2.454, 19.415], [5.223, 6.064, 22.119], [6.972, 3.475, 23.211], [10.098, 1.425, 17.779], [1.9, 8.355, 18.634], [3.678, 0.656, 18.161], [3.381, 7.215, 19.43], [3.471, 8.731, 23.215], [6.973, 4.951, 21.828], [1.722, 9.878, 23.636], [10.335, 2.448, 19.49], [5.22, 9.878, 23.637], [1.718, 7.436, 23.59], [8.723, 4.624, 23.643], [6.886, 10.028, 13.33], [3.694, 2.159, 19.467], [6.971, 8.73, 23.217], [3.004, 3.188, 17.883], [1.721, 6.066, 22.12], [6.972, -0.302, 21.823], [3.469, 7.476, 21.634], [8.72, 6.449, 19.93], [1.482, 7.699, 16.448], [3.091, 6.182, 17.727], [6.396, 5.621, 14.713], [0.798, 9.775, 16.233], [7.05, 6.086, 17.931], [1.567, 3.095, 15.561], [4.8, 9.08, 16.776], [1.174, 0.959, 12.13], [6.005, 0.208, 14.979], [4.958, 8.576, 19.526], [1.055, 5.724, 15.523], [10.424, 0.342, 13.9], [3.718, 2.956, 14.576], [5.478, 4.529, 17.226], [1.785, 1.196, 17.001], [7.393, 1.92, 15.798], [10.114, 8.243, 14.613], [0.097, 4.197, 14.388], [4.35, 6.384, 14.365], [3.11, 8.044, 15.022]]}, "notes_on_the_results": {"known_limit": "Where our DFT code holds a lanthanide's 4f shell in the core, it uses pslibrary's PAW files with an added f projector. That projector was set by agreement with VASP, so a repeat in VASP isn't wholly independent. "}, "run_times": ["melt and quench of 2 cells with the learned potential PET-MAD, 64 runs (164 atoms): 2,102 to 5,793 s each on 4 vCPUs (AMD EPYC, Intel Xeon).", "r²SCAN relaxation in our DFT code, 128 runs (164 atoms): 162 to 1,256 s each on 16 vCPUs (AMD EPYC, Intel Xeon).", "HSE06 single point in our DFT code, 4 runs (164 atoms): 432 to 1,277 s each on 16 vCPUs (AMD EPYC, Intel Xeon)."]}